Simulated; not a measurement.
{"formula": "BaGa4Se7", "space_group": "Pc", "property": "surface energy and band edges", "of": {"face": "(0 1 0)", "termination": "half a plane of Se, with BaGaSe at 0.89 Å beneath it as cut"}, "method": {"name": "r²SCAN+rVV10 on a slab, with HSE06 for the band edges that are marked so", "program": "dft", "known_error": "In our tests on ten faces, ionisation energies were on average 0.4 eV off in HSE06 and 0.8 in r²SCAN, and up to 1.1 and 1.7 too low (MgO), and seven faces' affinities 0.3 and 0.4 eV off on average, and up to 0.9 and 1.2; the surface energy is untested."}, "notes": ["The cut leaves half of one plane on each side, and a face that ends in a whole plane can have very different values.", "The slab is bare and stoichiometric. A learned potential (PET-OMat) chose its cut and starting positions, from which r²SCAN+rVV10 relaxed it, with its middle held. A reconstruction may have been missed.", "The remaining notes are on the crystal's structure and ground state.", "The gap in r²SCAN+rVV10 is typically 20 to 30% too narrow, by our tests."], "caution": "Some of these results are doubtful; see the notes after them.", "structure": {"cell": {"a": 7.648, "b": 6.523, "c": 14.711, "beta": 121.09}, "sites": [["Ba", "2a", 0, 0.1457, 0], ["Ga", "2a", 0.0737, 0.3431, 0.3194], ["Ga", "2a", 0.3287, 0.1359, 0.8219], ["Ga", "2a", 0.558, 0.3351, 0.3059], ["Ga", "2a", 0.5669, 0.4896, 0.0471], ["Se", "2a", 0.2387, 0.3928, 0.5048], ["Se", "2a", 0.2366, 0.481, 0.7373], ["Se", "2a", 0.4673, 0.0097, 0.2231], ["Se", "2a", 0.5622, 0.1339, 0.0082], ["Se", "2a", 0.7492, 0.4696, 0.7429], ["Se", "2a", 0.7826, 0.3514, 0.4929], ["Se", "2a", 0.9968, 0.0041, 0.7672]], "relaxed_in": "r²SCAN+rVV10", "starting_structure": "a measured one from the Crystallography Open Database", "slab": {"atoms": 72, "thickness_A": 19.6, "surface_cell": {"a": 7.65, "b": 12.6, "gamma": 89.8}}}, "values": {"surface_energy_J_per_m2": 0.64, "ionisation_energy_eV": 5.56, "electron_affinity_eV": 3.45, "ionisation_energy_hse06_eV": 5.81, "electron_affinity_hse06_eV": 3.21, "gap_at_face_eV": 2.12, "tensile_surface_stress_averaged_over_directions_N_per_m": 0.4, "outer_atoms_move_out_from_slab_middle_A": {"Se": 0.02}}, "ground_state": {"method": "r²SCAN+rVV10", "program": "dft", "energy_above_hull_meV_per_atom": 2, "magnetic_order": "none"}, "notes_on_the_results": {"notes": ["Relaxing forms new Se–Se bonds of 2.39 Å.", "It moves Se atoms by up to 1.0 Å, so the values are of a face that has rearranged, and may no longer end as it was cut.", "The cut breaks 4.2 Ba–Se (3.54 to 3.62 Å) and 4.2 Ga–Se (2.39 Å) bonds per nm², besides 4.2 Ba–Se (3.94 to 4.13 Å) contacts, for the two new faces together.", "Another cut of this face gives 0.59 J/m²."]}, "run_times": {"this_property": ["The learned potential PET-OMat, first guess at the structure, which DFT may not use (24 atoms): 14 s on 4 vCPUs (AMD EPYC).", "The learned potential PET-OMat, screening and relaxations of candidate slabs, 7 runs: from 1.7 min (at most 128 atoms, 1 face) to 10 min (at most 128 atoms, 12 faces) on 16 vCPUs, summing to 29 min.", "r²SCAN+rVV10 single point, 37 runs: from 11 s (48 atoms, 2 k-points, cell with vacuum) to 13 min (120 atoms, 24 k-points, cell with vacuum) on 16 vCPUs (AMD EPYC), summing to 98 min.", "r²SCAN+rVV10 relaxation in a fixed cell, 7 runs (cell with vacuum): from 70 s (48 atoms, 6 k-points, 7 steps) to 5.7 min (72 atoms, 15 k-points, 6 steps) on 16 vCPUs (AMD EPYC), summing to 17 min.", "r²SCAN+rVV10 single point with band energies, 3 runs (72 atoms, bands at 17 k-points, cell with vacuum): from 3.5 min (6 k-points) to 7.3 min (32 k-points) on 16 vCPUs (AMD EPYC), summing to 15 min.", "r²SCAN+rVV10 single point with band energies (24 atoms, 18 k-points, bands at 1 k-point): 23 s on 4 vCPUs (AMD EPYC).", "HSE06 single point with band energies (24 atoms, 18 k-points, bands at 3 k-points): 47 s on 32 vCPUs (AMD EPYC).", "HSE06 single point, 3 runs (48 atoms, cell with vacuum): from 88 s (2 k-points) to 9.3 min (6 k-points) on 16 vCPUs (AMD EPYC), summing to 12 min.", "Together these used 46 vCPU-hours.", "These runs were for 10 cuts of its faces together."]}}